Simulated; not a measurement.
{"step": "CoCl2* → CoCl* + Cl*", "covered_by": "Al*, 13 in the cell, or 14.3 a nm²", "face": "CoAl(110)", "about": "Part of a network of reactions for the thermal atomic layer deposition of CoAl on itself. The slab was cut from the crystal at rev-vdW-DF2's lattice (a = 2.839 Å), and is 6.2 Å thick, with its lowest 50% of atoms held and Al and Co outermost. It's the face that NiAl and RhAl have lowest in rev-vdW-DF2, and its surface energy is 5% above that of CoAl's own lowest, (210), at the middle of the film's range of chemical potentials. In rev-vdW-DF2's tests of this slab with Cl, CO and an adatom, a finer k-mesh than the energies' moved an energy of adsorption by up to 0.02 eV (0.8%), a wider cell (where the site was the same) by 0.006 eV (0.3%), and more held layers by 0.04 eV (1.9%), where the percentages are of those energies' mean size. The clean slab has no moment in rev-vdW-DF2, but r²SCAN+rVV10 has a magnetic state that is 41 meV an atom lower, which isn't used.", "method": "Plane-wave PAW DFT in our DFT code. rev-vdW-DF2 made the structures and vibrations, from starts that learned potentials proposed, and r²SCAN+rVV10, optB88-vdW and RPBE are single points on those structures. optB88-vdW is close kin to rev-vdW-DF2, so their agreement shows little. RPBE has no dispersion, so it binds large fragments too weakly, to the slab and to each other. A star marks what is adsorbed. Energies are electronic, with no zero-point energy unless they say so. PET-MAD ran with D3 dispersion. The slab is Al32Co32, with its lowest 32 atoms held, in a cell of 0.91 nm² by 25 Å, with a dipole correction. Its k-mesh is 2×2 shifted for structures and 3×3 shifted for energies, which are extrapolated from a Gaussian smearing of 0.2 eV. Each energy had a search for lower electronic states. rev-vdW-DF2's also tested for a magnet, and the other methods have spin only where it found one. In a bond or a structure the slab's atoms are marked (s) and the layer's (l), and z is from the slab's highest atom under the layer alone. Atoms count as bonded within 1.22 times the sum of their covalent radii plus 0.1 Å, and hollows of different stacking aren't told apart. Wavenumbers are with the slab held still, so by the reduced mass the stretch of a bond to one of its atoms is too low, by up to about half where that atom is much the lighter. The layer is held still too, so the stretch of a heavy atom's bond to one of its light atoms can be several times too low. The layer serves as the surface. Its atoms stay near their places in the lowest arrangement found in which all touch the slab, and none of the slab's moves by over about 1.8 Å. Each energy is taken against that layer alone. Whatever the equation names is added to the whole layer. Whether such a layer would form, or last at a process's temperature, isn't tested here. Each reactant and product is at its lowest found, in a cell of its own with the whole layer.", "the_layer_alone_in_rev-vdW-DF2": {"copies_by_their_bonds": {"Al to 2 Al and 2 Co": 8, "Al to 2 Al": 3, "no bond to the slab": 2}, "contacts_of_bonding_length_between_copies": {"Al–Al": 30}}, "search": "The learned potential PET-MAD began 18 scans and 40 guesses with the bonds half made, and refined the lowest. DFT tried 1 of its lowest paths, and a lower one may exist. Moves between sites are taken to be faster than the step.", "known_errors": ["Against 15 barriers of small molecules on Ru, Rh, Ir and NiAl, derived from measurements (three are those of functionals that match molecular beams, one of them RPBE), the mean absolute error was 0.41 eV (46% of the mean size) in rev-vdW-DF2, 0.50 (55%) in r²SCAN+rVV10, 0.35 (39%) in optB88-vdW and 0.16 (18%) in RPBE. On average rev-vdW-DF2 put the 7 from the gas 0.56 eV (77%) too low, the 5 splittings on the surface 0.29 eV (31%) too low and the 3 recombinations 0.28 eV (22%) too high. In rev-vdW-DF2, 29 differences between them of over 0.2 eV (0.87 on average) were 58% off, and 86% had the right sign. So rev-vdW-DF2 missed our pass mark (0.2 eV and 25%, with differences under 50% off and 85% right in sign). RPBE met it. Trends between faces are barely tested. No measured case had a halogen, a precursor or a large ligand, or was on Mo or a silicide.", "In all 26 whole reactions that were checked against tabulated enthalpies (of metal halides, carbonyls and RuO₄), all four methods put the way from the gaseous precursor to the film too far uphill, by a mean 1.6 to 1.9 eV a molecule (47% to 57% of the mean size). Their spread doesn't show this error, and how it's shared among the steps is unknown.", "That check is of clean faces. Among spectators only two values were checked, water's binding among O on Ru and CO's barrier to burning among O on Rh (with 0.44 of a layer, against the measured 0.5), and the mean absolute error was 0.18 eV (20% of the mean size) in rev-vdW-DF2, 0.33 (37%) in r²SCAN+rVV10, 0.18 (21%) in optB88-vdW and 0.27 (30%) in RPBE. These are too few for a pass.", "A lower arrangement may exist. A fragment that is no step's reactant has seldom had such a start.", "Of 161 random states and tops on covered faces, a search twice as long from another seed found one lower by over 0.1 eV for 29 (18%), by 1.12 eV at most, and only a higher one for 25. It found one for 1 of the 2 that had none.", "In 14 random cases with no spin in the narrower cells, VASP's r²SCAN+rVV10 gave the saddles' heights over their two ends within 0.008 eV of this program's on average (1.0% of their mean size), and 0.04 eV at worst."], "outcome": "The top is a saddle that was converged on DFT's forces, with a negative curvature along its mode. DFT relaxations from its two sides gave the structures before and after it. Those could stop at 0.05 eV/Å, so either may be a shelf and no true minimum.", "top_above_the_reactants_eV": {"covered": {"rev-vdW-DF2": 0.27, "r²SCAN+rVV10": 0.46, "optB88-vdW": 0.21, "RPBE": 0.21, "range": "0.25 eV, 87% of their mean size (0.25 eV without RPBE)"}}, "top_above_the_free_molecule_eV": {"covered": {"rev-vdW-DF2": -4.32, "optB88-vdW": -4.41, "RPBE": -3.39, "range": "1.02 eV, 25% of their mean size (0.09 eV without RPBE)", "signs": "agree"}, "clean": {"rev-vdW-DF2": -2.99, "optB88-vdW": -2.92, "RPBE": -1.96}}, "top_above_the_products_eV": {"covered": {"rev-vdW-DF2": 0.31, "r²SCAN+rVV10": 0.3, "optB88-vdW": 0.36, "RPBE": 0.4, "range": "0.10 eV, 29% of their mean size (0.06 eV without RPBE)"}, "clean": {"rev-vdW-DF2": 0.59, "r²SCAN+rVV10": 0.67, "optB88-vdW": 0.57, "RPBE": 0.61}}, "reaction_energy_eV": {"covered": {"rev-vdW-DF2": -0.04, "r²SCAN+rVV10": 0.15, "optB88-vdW": -0.15, "RPBE": -0.18, "range": "0.33 eV, 254% of their mean size (0.30 eV without RPBE)", "signs": "differ"}}, "rise_of_the_top_from_the_clean_face_eV": {"rev-vdW-DF2": -1.33, "optB88-vdW": -1.49, "RPBE": -1.43, "range": "0.16 eV, 11% of their mean size (0.16 eV without RPBE)", "signs": "agree"}, "rates": {"about": "By transition-state theory, at kT/h over the highest in free energy of the top and the two sides, with no tunnelling, diffusion or count of equivalent paths. Where two fragments meet, a constant is per site, and is to be multiplied by both coverages. The adsorbate's atoms vibrate harmonically on a rigid slab, with imaginary modes and those under 50 cm⁻¹ raised to that, which understates the entropy of what is loosely bound. They leave out the layer's own vibrations and the entropy of its arrangements.", "°C": [200, 300, 400], "forward": {"rev-vdW-DF2_zero_point_change_to_the_top_eV": -0.01, "rev-vdW-DF2_prefactor_over_the_top_at_300_°C_per_s": "3.5e+12", "log10_rate_constant_per_s": {"rev-vdW-DF2": [9.8, 10.3, 10.6], "r²SCAN+rVV10": [7.7, 8.6, 9.2], "optB88-vdW": [10.4, 10.8, 11.0], "RPBE": [10.3, 10.7, 11.0], "range": [2.7, 2.2, 1.8], "range_without_RPBE": [2.7, 2.2, 1.8]}}, "backward": {"rev-vdW-DF2_zero_point_change_to_the_top_eV": -0.01, "rev-vdW-DF2_prefactor_over_the_top_at_300_°C_per_s": "1.8e+12", "log10_rate_constant_per_s": {"rev-vdW-DF2": [9.0, 9.6, 10.0], "r²SCAN+rVV10": [9.1, 9.6, 10.0], "optB88-vdW": [8.5, 9.2, 9.6], "RPBE": [8.1, 8.8, 9.3], "range": [1.0, 0.8, 0.7], "range_without_RPBE": [0.6, 0.4, 0.4]}}, "from_the_gas": {"about": "Of an ideal gas that is trapped at every collision, and then either leaves or takes this step, on 15 sites a nm².", "collisions_per_site_and_s_at_10_Pa": [7100.0, 6400.0, 5900.0], "log10_chance_per_collision": {"rev-vdW-DF2": [0.0, 0.0, 0.0], "optB88-vdW": [0.0, 0.0, 0.0], "RPBE": [0.0, 0.0, 0.0], "range": [0.0, 0.0, 0.0], "range_without_RPBE": [0.0, 0.0, 0.0]}}}, "in_rev-vdW-DF2": {"apart": {"CoCl2*": "Co to 5 Al; Cl to 1 Al (×2)", "CoCl*": "Co to 5 Al; Cl to 1 Al", "Cl*": "Cl to 1 Al"}, "along_the_path": {"before": {"eV_against_the_top_on_the_structures_mesh": -0.28, "parting_Co1–Cl3_Å": 2.38, "bonded": "Co to 4 Al; Cl to 1 Al (×2)"}, "top": {"eV_against_the_top_on_the_structures_mesh": 0.0, "parting_Co1–Cl3_Å": 4.51, "bonded": "Co to 4 Al; Cl to 1 Al (×2)"}, "after": {"eV_against_the_top_on_the_structures_mesh": -0.01, "parting_Co1–Cl3_Å": 4.76, "bonded": "Co to 4 Al; Cl to 1 Al; Cl to 2 Al"}}, "at_the_top": {"bonds_to_the_slab_Å": {"Co1–Al(l)": [2.3, 2.31, 2.34, 2.34], "Cl2–Al(l)": [2.29], "Cl3–Al(l)": [2.23]}, "own_bonds_Å": {"Co1–Cl2": 2.26}, "bader_charge_e": -3.47, "bader_charges_e": {"Co1": -1.94, "Cl2": -0.71, "Cl3": -0.82}, "work_function_eV": {"the_layer_alone": 4.09, "with_it": 4.92}, "wavenumbers_cm-1": "15i 49 67 121 132 200 210 270 312", "structure_Å": "Co1 0.00 0.00 3.82; Cl2 1.26 -0.87 5.47; Cl3 0.51 4.24 5.27; Al(l) 1.82 -1.37 3.31; Al(l) -1.76 1.11 2.84; Al(l) 0.95 1.00 1.96; Al(l) -0.70 -1.32 2.02; Al(l) 0.00 3.38 3.27"}}, "notes": ["The clean face's top is no saddle."], "doubts": ["Some of these results are doubtful; see the notes after them."], "notes_on_the_results": {"doubts": ["In rev-vdW-DF2 1 of 3 starts of CoCl2* didn't stay as they were. The lowest of those became Co* + 2 Cl*, 1.66 eV below the given state, which may be short-lived.", "On PET-MAD 36 of 112 starts of CoCl2* broke up, so it may split as it lands. Its state is only the lowest that stayed whole.", "CoCl* moves an atom of the slab or the layer by 1.01 Å, so it doesn't simply lie on the face as that was cut.", "In rev-vdW-DF2 1 of 3 starts of CoCl* didn't stay as they were. The lowest of those became Co* + Cl*, 0.81 eV below the given state, which may be short-lived.", "CoCl* on the clean face has a moment, but r²SCAN+rVV10 would make the whole slab a magnet. So that method ran without spin, and its energy includes rev-vdW-DF2's change with spin, of -0.49 eV.", "CoCl* on the clean face had the program's warning on its electronic state: lower energy magnetic state.", "The clean face's top has a moment, but r²SCAN+rVV10 would make the whole slab a magnet. So that method ran without spin, and its energy includes rev-vdW-DF2's change with spin, of -0.46 eV."]}, "run_times": ["a search for a fragment's layers with the learned potential PET-MAD (84 atoms): 1,540 s on 16 vCPUs (AMD EPYC).", "anneals by molecular dynamics, and relaxations with a learned potential, and not DFT (77 atoms): 107 s on one shared H100.", "relaxations with a learned potential, and not DFT (77 atoms): 1 s on one shared H100.", "rev-vdW-DF2 relaxation of a slab in our DFT code, 5 runs (77 atoms): 40 to 51 s each on 16 vCPUs (AMD EPYC, Intel Xeon).", "rev-vdW-DF2 single point on a slab in our DFT code, with a search for lower electronic states, 4 runs (77 to 80 atoms): 25 to 700 s each on 16 vCPUs (AMD EPYC, Intel Xeon).", "a search for a fragment's poses with the learned potential PET-MAD (80 atoms): 626 s on 16 vCPUs (AMD EPYC).", "a search for a step's saddles with the learned potential PET-MAD (80 atoms): 643 s on 16 vCPUs (AMD EPYC).", "rev-vdW-DF2 search for a saddle and its ends in our DFT code, with the learned potential PET-MAD choosing the steps (80 atoms): 328 s on 16 vCPUs (AMD EPYC).", "r²SCAN+rVV10 single point on a slab in our DFT code, with a search for lower electronic states, 2 runs (77 to 80 atoms): 115 to 144 s each on 16 vCPUs (AMD EPYC).", "optB88-vdW single point on a slab in our DFT code, with a search for lower electronic states, 2 runs (77 to 80 atoms): 29 to 33 s each on 16 vCPUs (AMD EPYC).", "RPBE single point on a slab in our DFT code, with a search for lower electronic states, 2 runs (77 to 80 atoms): 29 s each on 16 vCPUs (AMD EPYC).", "rev-vdW-DF2 force constants of an adsorbate by finite differences in our DFT code (80 atoms): 152 s on 16 vCPUs (AMD EPYC)."]}